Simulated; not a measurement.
{"formula": "Sr2FeO3F", "space_group": "P4/nmm", "property": "effective masses", "method": {"name": "r²SCAN+U without spin–orbit coupling or phonons, as the bare bands' conductivity masses, averaged over each edge's carriers at 300 K", "program": "The DFT code and BoltzTraP2 26.3.1", "known_error": "We have no test on magnets or on bands as narrow as its electrons', whose masses depend strongly on the functional and the U, and whose real carriers often hop as small polarons."}, "notes": ["A carrier's mass is the harmonic mean over directions.", "The distance to the next band is the least at one k-point, among the states within 0.1 eV of the edge.", "The moments are held in their order, which a real crystal may have lost at 300 K. Another order, even of nearly the same energy, can halve or double a heavy mass.", "Values are capped at 50 mₑ. A heavier mass is only rough, and the interpolation's noise can make it far too light.", "These masses can depend strongly on the U, and with the same U two codes differed by a quarter in one of our tests. Real carriers in such a crystal may hop as small polarons, which are left out.", "The remaining notes are on the crystal's structure and ground state.", "In our tests on oxides, the gap in r²SCAN with a U missed measured ones by 0.5 eV on average, and was about as often too wide as too narrow.", "r²SCAN+U can choose the wrong magnetic order, or give one to a crystal that really has none."], "values": {"electron_mass_mₑ": 25, "electron_masses_by_direction_mₑ": {"in the ab plane": 17, "along c": "over 50"}, "electron_density_of_states_mass_mₑ": 16, "effective_density_of_conduction_states_at_300_K_per_cm3": 1.6e+21, "distance_to_the_next_conduction_band_of_its_spin_eV": 0.0, "hole_mass_mₑ": 1.3, "hole_masses_by_direction_mₑ": {"in the ab plane": 0.88, "along c": "over 50"}, "hole_density_of_states_mass_mₑ": 4.7, "effective_density_of_valence_states_at_300_K_per_cm3": 2.6e+20, "distance_to_the_next_valence_band_of_its_spin_eV": 0.0}, "structure": {"origin_choice": 2, "cell": {"a": 3.865, "c": 13.154}, "sites": [["Sr", "2c", 0.25, 0.25, 0.1045], ["Sr", "2c", 0.25, 0.25, 0.3771], ["Fe", "2c", 0.25, 0.25, 0.7719], ["O", "2c", 0.25, 0.25, 0.9174], ["O", "4f", 0.75, 0.25, 0.2544], ["F", "2c", 0.25, 0.25, 0.5658]], "relaxed_in": "r²SCAN+U (U = 2.5 eV on Fe)", "starting_structure": "a measured one from the Crystallography Open Database"}, "ground_state": {"method": "r²SCAN+U", "program": "dft", "energy_above_hull_meV_per_atom": 3, "magnetic_order": "antiferromagnetic"}, "notes_on_the_results": {"notes": ["Electrons: 16.9 mₑ in the ab plane and 2100 along c, with a harmonic mean of 25.3. Their density-of-states mass, with all bands and valleys, is 15.9 mₑ. At the edge's own wavevector, the next band of its spin lies 0.07 eV higher. Among the states within 0.1 eV of the edge, that vertical distance falls to zero.", "Holes: 0.88 mₑ in the ab plane and 5900 along c, with a harmonic mean of 1.31. Their density-of-states mass, with all bands and valleys, is 4.72 mₑ. At the edge's own wavevector, the next band of its spin lies 0.01 eV lower. Among the states within 0.1 eV of the edge, that vertical distance falls to zero.", "The magnetic cell is twice as large as the crystal's primitive cell. That folds the bands, so the next band can be the same one, brought from another wavevector."]}, "run_times": {"this_property": ["r²SCAN+U single point with band energies, 5 runs (28 atoms, 100 k-points, spin-polarised): from 98 s (bands at 320 k-points) to 7.9 min (bands at 248 k-points) on 16 vCPUs, summing to 18 min.", "BoltzTraP2, band interpolation and Boltzmann transport (28 atoms, 24 bands, 436 irreducible k-points): 7 s on 4 vCPUs (AMD EPYC).", "Together these used 4.7 vCPU-hours."]}}